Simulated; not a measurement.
{"formula": "Dy2CdGe4O12", "space_group": "P-1", "property": "band gap", "method": {"name": "HSE06, without phonons or spin–orbit coupling", "program": "our DFT code", "known_error": "In our tests on crystals other than halides to which it gave 4 to 6 eV, HSE06 missed 14 measured band gaps by 0.4 eV on average, nearly always too narrow, and 28 edges of absorption by as much, either way."}, "notes": ["HSE06's band edges were sought on its k-mesh, at points where the ground state's bands lie at or near their edges, and where its own levels pointed to a narrower gap. So a place that symmetry doesn't fix is usually taken from those bands, and is only rough.", "Real 4f levels can lie within the gap, and absorb light below it.", "Coordinates of k are in the reciprocal axes of the conventional cell.", "The remaining notes are on the crystal's structure and ground state.", "Dy is calculated as trivalent, with its 4f electrons held in the core, so their moment and levels are left out. Its PAW file is pslibrary's, regenerated with an added f projector that was set by agreement with VASP."], "structure": {"cell": {"a": 5.075, "b": 7.191, "c": 8.036, "alpha": 66.35, "beta": 88.08, "gamma": 80.02}, "sites": [["Dy", "2i", 0.0392, 0.7681, 0.4594], ["Cd", "1a", 0, 0, 0], ["Ge", "2i", 0.4205, 0.3808, 0.7881], ["Ge", "2i", 0.4566, 0.1616, 0.2246], ["O", "2i", 0.1989, 0.4294, 0.6115], ["O", "2i", 0.216, 0.0715, 0.3815], ["O", "2i", 0.2702, 0.7577, 0.2183], ["O", "2i", 0.2843, 0.2742, 0.0065], ["O", "2i", 0.2647, 0.0146, 0.7734], ["O", "2i", 0.4172, 0.6508, 0.7251]], "relaxed_in": "r²SCAN", "starting_structure": "a calculated one from the Open Quantum Materials Database"}, "values": {"band_gap_eV": 4.67, "gap_type": "indirect", "valence_top_at": "near k = (0.4, −0.23, 0.33)", "conduction_bottom_at": "Γ", "least_direct_gap_eV": 4.75, "least_direct_gap_at": "Γ"}, "ground_state": {"method": "r²SCAN", "program": "our DFT code", "energy_above_hull_meV_per_atom": 24, "band_gap_eV": 3.55, "magnetic_order_without_4f_moments": "none"}, "run_times": {"this_property": ["Our DFT code, HSE06 single point with band energies (19 atoms, 24 k-points, bands at 5 k-points): 2.7 min on 16 vCPUs (Intel Xeon)."]}}